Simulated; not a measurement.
{"formula": "TiTa3O6", "space_group": "R-3", "property": "spin–orbit splittings at the band edges", "method": {"name": "r²SCAN with spin–orbit coupling", "program": "dft", "known_error": "In our tests on 11 semiconductors with no atom heavier than tellurium, r²SCAN's split-off energies were typically 5% under the measured ones (in Carrier and Wei, arXiv:cond-mat/0403409), while its gaps are usually too narrow, and its spin splittings have had only one test against measurement (Sakano et al., arXiv:1205.3005)."}, "notes": ["The bands, and so the gap, were made self-consistent with spin–orbit coupling, with no atom moved.", "The crystal has an inversion, which with time reversal keeps every level twofold, so no band's spins are split.", "Coordinates of k are in the reciprocal axes of the conventional cell.", "The remaining notes are on the crystal's structure and ground state.", "In our tests on oxides, the gap in r²SCAN with a U missed measured ones by 0.5 eV on average, and was about as often too wide as too narrow."], "values": {"r²SCAN_gap_without_the_coupling_eV": 0.7, "r²SCAN_gap_with_the_coupling_eV": 0.69, "valence_top_at": "near k = (0, 0, 0.75)", "conduction_bottom_at": "zone-boundary point k = (0, 0.5, 1)", "valence_spin_splitting_meV": 0, "valence_spin_splitting_coefficient_α_eV_Å": 0, "conduction_spin_splitting_meV": 0, "conduction_spin_splitting_coefficient_α_eV_Å": 0}, "structure": {"cell": {"a": 7.911, "c": 14.429}, "sites": [["Ti", "6c", 0, 0, 0.2255], ["Ta", "18f", 0.0223, 0.2162, 0.4226], ["O", "18f", 0.0271, 0.2079, 0.6737], ["O", "18f", 0.0752, 0.2376, 0.1657]], "relaxed_in": "r²SCAN+U (U = 1.4 eV on Ti)", "starting_structure": "a guess, made by putting other elements into another crystal's structure, and relaxing or resizing it with learned potentials"}, "ground_state": {"method": "r²SCAN+U", "program": "dft", "energy_above_hull_meV_per_atom": 10, "magnetic_order": "none"}, "notes_on_the_results": {"notes": ["Without the coupling, neither edge is a threefold level that lies clear of the other bands, so no split-off energy is given."]}, "run_times": {"this_property": ["r²SCAN single point (20 atoms, 50 k-points): 8 s on 4 vCPUs (AMD EPYC).", "r²SCAN single point (20 atoms, 162 k-points): 7 s on 16 vCPUs (AMD EPYC).", "r²SCAN single point with band energies, 2 runs (20 atoms, 80 k-points): 7 s (bands at 39 k-points) and 11 s (bands at 105 k-points) on 16 vCPUs (AMD EPYC).", "r²SCAN+SOC single point with band energies (20 atoms, 4×4×4 k-mesh, with a search for the band edges over many further k-points): 17 s on 16 vCPUs (AMD EPYC).", "Together these used 12 vCPU-minutes."]}}